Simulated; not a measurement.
{"formula": "TaRh5Al4", "space_group": "P4/mmm", "property": "optical response and colour of a metal", "method": {"name": "r²SCAN", "program": "dft", "known_error": "In our tests on 21 metals, its reflectance near 633 nm missed the measured one by 4 percentage points in the median, but by 19 to 28 in copper, TiN and AuAl₂, and in an earlier test by 38 in VN."}, "notes": ["The spectrum is that of independent particles, without local fields or spin–orbit coupling. The free electrons' damping isn't calculated, but taken as 0.1 eV. The transitions between bands are smeared by 0.1 eV, and their lifetimes, which would smooth peaks and dips, are left out.", "A reflectance is a flat surface's at normal incidence, and the colour is that of its mirror reflection in daylight. They and ε are means over polarisations. The film is free-standing and has that mean ε, and the sunlight is AM1.5G. The sphere is far smaller than the wavelength, and a value for a range is a mean over photon energy.", "The lowest plasmon is taken as the first energy at which ε₁ rises through zero with an ε₂ under 2, or under 5 if that zero is sharp. The strongest peak of energy loss can lie far higher. Over 8 eV ε₁ often grazes zero, so the plasmon can be many eV wide, and another zero could have counted. Its energy hasn't been tested against measurement."], "values": {"unscreened_plasma_energy_of_free_electrons_eV": 4.64, "least_unscreened_plasma_energy_over_polarisations_eV": 4.47, "polarisation_of_plasmon_and_onset": "none, as they are those of the mean ε", "lowest_plasmon_eV": 20.94, "interband_onset_eV": null, "reflectance_percent": {"450 nm": 46, "550 nm": 50, "633 nm": 56, "650 nm": 58}, "permittivity_at_633_nm": {"ε1": -2.4, "ε2": 17}, "interband_ε2": {"0.5 eV": 35, "0.75 eV": 22, "1 eV": 25, "1.25 eV": 29, "1.5 eV": 29, "2 eV": 16, "3 eV": 13, "5 eV": 7.9}, "plasmonic_quality_−ε1/ε2_at_633_nm": 0.14, "colour_CIELAB": {"L*": 76, "a*": 3, "b*": 5, "C*": 6}, "sunlight_absorbed_by_an_opaque_piece_percent": 44, "daylight_through_a_10_nm_film_percent": 28, "width_of_hyperbolic_range_eV": 0.0, "absorption_of_a_small_sphere_in_water_um2_per_um3": {"400 to 700 nm": 17, "700 to 1350 nm": 4.9}, "mean_interband_ε2_from_800_to_2500_nm": 27}, "structure": {"cell": {"a": 2.927, "c": 15.944}, "sites": [["Ta", "1a", 0, 0, 0], ["Rh", "1d", 0.5, 0.5, 0.5], ["Rh", "2h", 0.5, 0.5, 0.1196], ["Rh", "2h", 0.5, 0.5, 0.3113], ["Al", "2g", 0, 0, 0.2128], ["Al", "2g", 0, 0, 0.4046]], "relaxed_in": "r²SCAN", "starting_structure": "a guess, made by putting other elements into a known structure and scaling its cell"}, "ground_state": {"method": "r²SCAN", "program": "dft", "energy_above_hull_meV_per_atom": 0, "magnetic_order": "none"}, "notes_on_the_results": {"notes": ["The free electrons' plasma energy is 4.64 eV (4.7 across c and 4.5 along c). The mean ε₁ first rises through zero at 0.92 eV, but with an ε₂ of 26 that is too damped to count as a plasmon. The lowest zero that is sharp, or has little loss, is the plasmon at 20.94 eV. By axis, the lowest plasmons are: none under 8 eV (a zero at 0.90 eV is too damped) across c and 7.32 eV (a zero at 0.95 eV is too damped) along c.", "Up to 8 eV, the mean ε₂ of the transitions between bands has local peaks of 30 at 1.4 eV and 8.5 at 6.8 eV. It is already over 1 at 0.3 eV, the lowest energy that is looked at, so no onset is given. A clear window, in which it stays under 1 just above the plasmon, is looked for only where the plasmon lies under 5 eV.", "At 633 nm, by axis, ε is 1.2 + 19i across c and −9.6 + 13i along c. Depending on the polarisation, it reflects 52% across c and 65% along c, a contrast of 13 points.", "The absorption of a small sphere of it in water has no strong, clear peak between 0.5 and 5 eV, but rises to 56 μm² per μm³ by 5 eV. The sphere's plasmon needs ε₁ near −3.5 and a small ε₂.", "From 1.37 eV to 2.51 eV, ε₁ is negative for one polarisation and positive for another, and that is the widest of several such stretches. But to count as hyperbolic it has to be larger in size than ε₂ in both, and no such range is 0.05 eV wide. Within that stretch it comes nearest at 1.47 eV, where ε is 4.6 + 24i across c and −8.2 + 41i along c."]}, "run_times": {"this_property": ["r²SCAN single point with independent-particle optics (10 atoms, 484 k-points, 242-point k-mesh for the optics, 130 bands, k·p interpolation between the k-points): 77 s on 4 vCPUs (AMD EPYC)."]}}